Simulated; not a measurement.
{"formula": "ZnIn2Te3S", "space_group": "P1", "property": "Raman spectrum", "method": {"name": "harmonic modes at Γ, from force constants by displacements in r²SCAN+rVV10, and Born charges and Raman tensors by perturbation theory in r²SCAN, with Placzek's formula for a powder's areas at 532 nm and 300 K, off resonance", "program": "The DFT code, with our own scripts for the modes, their symmetries and their areas", "known_error": "In our tests on 40 insulators, half of 110 measured Raman lines were met within 1.4%, and nine in ten within 7%; the line of largest area was the one that is measured strongest in 8 of 10 crystals (whose spectra we took from memory), and no efficiency was set against a measured one."}, "notes": ["Strongest means of largest area. Widths aren't calculated, and a narrow line may stand taller.", "Only a few kinds of bond are examined in naming a mode's motion, so it may also stretch others.", "Stability away from Γ wasn't calculated.", "The values leave out spin–orbit coupling.", "The remaining notes are on the crystal's structure and ground state.", "The gap in r²SCAN+rVV10 is typically 20 to 30% too narrow, by our tests.", "With spin–orbit coupling a gap in r²SCAN+rVV10 is usually too narrow, so it needn't be nearer the real one than the gap without."], "caution": "Some of these results are doubtful; see the notes after them.", "values": {"lines_allowed_by_symmetry": 18, "strongest_line_cm-1": 126, "strongest_line_percent_of_area": 31, "strongest_line_efficiency_1e-9_per_cm_per_sr": 7900, "total_efficiency_1e-9_per_cm_per_sr": 25000, "lines": [{"frequency_cm-1": 55, "symmetry": "A", "area_percent_of_strongest": 6, "kinetic_energy_and_motion": "Te 50%, In 36%"}, {"frequency_cm-1": 58, "symmetry": "A", "area_percent_of_strongest": 6, "kinetic_energy_and_motion": "Te 48%, In 42%"}, {"frequency_cm-1": 65, "symmetry": "A", "area_percent_of_strongest": 8, "kinetic_energy_and_motion": "Te 49%, In 30%, Zn 20%"}, {"frequency_cm-1": 71, "symmetry": "A", "area_percent_of_strongest": 19, "kinetic_energy_and_motion": "Te 50%, In 29%, Zn 19%"}, {"frequency_cm-1": 79, "symmetry": "A", "area_percent_of_strongest": 10, "kinetic_energy_and_motion": "Te 45%, In 31%, Zn 18%"}, {"frequency_cm-1": 90, "symmetry": "A", "area_percent_of_strongest": 87, "kinetic_energy_and_motion": "Te 60%, In 32%"}, {"frequency_cm-1": 126, "symmetry": "A", "area_percent_of_strongest": 100, "kinetic_energy_and_motion": "Te 40%, S 26%, In 19%"}, {"frequency_cm-1": 143, "symmetry": "A", "area_percent_of_strongest": 30, "kinetic_energy_and_motion": "Te 74%"}, {"frequency_cm-1": 151, "symmetry": "A", "area_percent_of_strongest": 16, "kinetic_energy_and_motion": "Te 76%, In 15%"}, {"frequency_cm-1": 160, "symmetry": "A", "area_percent_of_strongest": 5, "kinetic_energy_and_motion": "Zn 53%, Te 33%"}, {"frequency_cm-1": 161, "symmetry": "A", "area_percent_of_strongest": 7, "kinetic_energy_and_motion": "Te 49%, In 36%"}, {"frequency_cm-1": 168, "symmetry": "A", "area_percent_of_strongest": 3, "kinetic_energy_and_motion": "In 52%, Te 45%"}, {"frequency_cm-1": 170, "symmetry": "A", "area_percent_of_strongest": 5, "kinetic_energy_and_motion": "Te 49%, Zn 32%, In 18%"}, {"frequency_cm-1": 173, "symmetry": "A", "area_percent_of_strongest": 3, "kinetic_energy_and_motion": "In 43%, Zn 28%, Te 26%"}, {"frequency_cm-1": 178, "symmetry": "A", "area_percent_of_strongest": 1, "kinetic_energy_and_motion": "In 57%, Te 41%"}, {"frequency_cm-1": 224, "symmetry": "A", "area_percent_of_strongest": 5, "kinetic_energy_and_motion": "S 55%, Zn 22%, In 22%"}, {"frequency_cm-1": 284, "symmetry": "A", "area_percent_of_strongest": 5, "kinetic_energy_and_motion": "S 85%; stretches Zn–S"}, {"frequency_cm-1": 288, "symmetry": "A", "area_percent_of_strongest": 2, "kinetic_energy_and_motion": "S 88%"}], "optical_modes_by_where_symmetry_allows_them": {"Raman and infrared": "18A"}, "mean_electronic_permittivity": 8.08}, "structure": {"cell": {"a": 5.999, "b": 6.02, "c": 7.331, "alpha": 65.91, "beta": 65.92, "gamma": 89.04}, "sites": [["Zn", "1a", 0, 0, 0], ["In", "1a", 0.5282, 0.4681, 0.0057], ["In", "1a", 0.7731, 0.2366, 0.5255], ["Te", "1a", 0.1465, 0.055, 0.2764], ["Te", "1a", 0.3651, 0.8526, 0.7408], ["Te", "1a", 0.611, 0.6349, 0.2794], ["S", "1a", 0.9005, 0.3481, 0.7685]], "relaxed_in": "r²SCAN+rVV10", "starting_structure": "a calculated one from the Open Quantum Materials Database"}, "ground_state": {"method": "r²SCAN+rVV10", "program": "dft", "energy_above_hull_meV_per_atom": 42, "magnetic_order": "none"}, "notes_on_the_results": {"notes": ["The line at 90 cm⁻¹ is 87% as strong as the strongest, so a small error could make them change places.", "In the vibration at 126 cm⁻¹, with the largest move of an atom taken as 0.1 Å, the first-order changes of length include +0.01 to +0.05 Å for Zn–Te (2.65 to 2.67 Å long, and changing most at 2.67) and +0.01 to +0.04 Å for In–Te (2.79 to 2.81 Å long, and changing most at 2.79).", "For the three strongest lines, the sites with at least 15% of the kinetic energy are: S (26%), Te2 (18%) and Zn (15%) in the A line at 126 cm⁻¹; Te1 (29%), Te3 (26%) and In2 (26%) in the A line at 90 cm⁻¹; Te2 (34%), Te3 (21%) and Te1 (19%) in the A line at 143 cm⁻¹. An element's sites are numbered in the structure's order.", "With a least direct gap of only 1.32 eV in r²SCAN+rVV10, the Raman strengths are rough, and in our test a gap of 1.2 eV gave ZnO the wrong strongest line. They grow fast as a gap narrows, so any error in the gap shows in them, and a laser of 2.33 eV that is near the real gap, or above it, gives other strengths, by resonance.", "Polar modes are given at their transverse frequencies, with only the Raman area that is scattered within about 15 cm⁻¹ of those. Their longitudinal and oblique waves scatter at other frequencies, up to 307 cm⁻¹, and are left out of the lines, the total and the shares."]}, "run_times": {"this_property": ["r²SCAN+rVV10 finite-difference Γ-point phonons with their ground state (7 atoms, 150 k-points): 3.5 min on 16 vCPUs (Intel Xeon).", "r²SCAN DFPT permittivity and Born charges with their ground state (7 atoms, 150 k-points, 448-point k-mesh for the density and further k-points of its own for the field's response): 2.1 min on 16 vCPUs (AMD EPYC).", "r²SCAN DFPT Raman tensors and χ⁽²⁾ with their ground state (7 atoms, 4×4×4 k-mesh, 648-point k-mesh for the density and further k-points of its own for the field's response): 25 min on 16 vCPUs (Intel Xeon).", "Together these used 8.1 vCPU-hours."]}}